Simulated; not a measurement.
{"formula": "Cs3MnO4", "space_group": "Imm2", "property": "relaxed structure and formation energy", "method": {"name": "r²SCAN+U (U = 1.7 eV on Mn)", "program": "dft", "known_error": "On oxides and halides with a U in our tests, it missed measured formation enthalpies by 0.03 eV per atom and volumes by 1% on average. Its competing phases and elements may have used any of our builds. Put on one zero, their energies agreed within 0.13 meV per atom in nine of ten, but about one magnetic run in fifty ended in another state."}, "notes": ["A learned potential took the relaxation's first steps, and DFT finished it. No distortion of lower symmetry was looked for, except any that an order of spins or orbitals brings, so the crystal may be unstable against one.", "The hull is built from a list of measured and predicted phases of these elements, in the same method. Most of those were relaxed by a learned potential and then loosely by DFT, which in a few left the potential's cell as it was.", "The energies of the metals with a U, and of O₂, F₂ and Cl₂, each have a shift that is fitted to measured formation enthalpies.", "A label such as Cs1 counts that element's sites, in the structure's order.", "The formation energy is relative to bcc Cs, Mn's fitted energy and O₂'s fitted energy.", "In our tests on oxides, the gap in r²SCAN with a U missed measured ones by 0.5 eV on average, and was about as often too wide as too narrow.", "r²SCAN+U can choose the wrong magnetic order, or give one to a crystal that really has none."], "caution": "Some of these results are doubtful; see the notes after them.", "values": {"formation_energy_eV_per_atom": -1.763, "energy_above_hull_meV_per_atom": 32, "band_gap_eV": 2.36, "gap_is_direct": false, "least_direct_gap_eV": 2.37, "density_g_per_cm3": 4.58, "volume_Å3_per_atom": 23.45, "magnetic_order": "ferromagnetic", "kind_of_order_is_decided_in_this_method": false, "net_moment_μB_per_formula_unit": 2.0, "dimensions_of_bonding": 3, "is_polar": true, "nearest_neighbours_Å": {"Mn–O": 1.7, "Cs–O": 2.76}, "neighbours": {"Cs1": "4 O (2 at 2.76 and 2 at 3.08 Å) [CsO₄, all to one side, with angles of 80, 81 and 155°]", "Cs2": "7 O at 2.89 to 3.36 Å", "Mn": "4 O at 1.70 Å [MnO₄ tetrahedron]", "O1": "1 Mn at 1.70 Å and 5 Cs (1 at 2.76, 2 at 3.07 and 2 at 3.36 Å)", "O2": "1 Mn at 1.70 Å and 4 Cs (1 at 2.89, 1 at 3.08 and 2 at 3.30 Å)"}, "shortest_distances_of_other_pairs_Å": {"Cs–Mn": 3.81, "Cs–Cs": 3.9}, "lowest_mixture_of_other_formulas": [{"formula": "Cs2MnO3", "space_group": "Cmce", "share_of_atoms": 0.75, "formation_energy_eV_per_atom": -1.762, "structure_is_by_analogy": true}, {"formula": "Cs2O2", "space_group": "Immm", "share_of_atoms": 0.25, "formation_energy_eV_per_atom": -1.218, "structure_is_from": "the Materials Project"}], "energy_above_that_mixture_meV_per_atom": -137}, "structure": {"cell": {"a": 6.317, "b": 8.826, "c": 6.728}, "sites": [["Cs", "2a", 0, 0, 0], ["Cs", "4d", 0, 0.2401, 0.5094], ["Mn", "2b", 0, 0.5, 0.9607], ["O", "4c", 0.2829, 0, 0.3119], ["O", "4d", 0, 0.3404, 0.1009]], "relaxed_in": "r²SCAN+U (U = 1.7 eV on Mn)", "before_relaxation": {"source": "a calculated one, made by putting other elements into a structure from the Materials Project or the Crystallography Open Database and relaxing it with the learned potential PET-OMat", "space_group": "Imm2", "cell": {"a": 6.395, "b": 8.89, "c": 6.937}, "sites": [["Cs", "2a", 0, 0, 0], ["Cs", "4d", 0, 0.2402, 0.4941], ["Mn", "2b", 0, 0.5, 0.9516], ["O", "4c", 0.2821, 0, 0.3057], ["O", "4d", 0, 0.34, 0.0905]]}}, "notes_on_the_results": {"notes": ["Another state ties with parallel spins, which are shown by convention.", "The lowest orders that were compared lie within 1 meV per magnetic atom of each other, so in this method the crystal would order only below about 10 K, if at all, unless other pairs of spins couple more strongly.", "The crystal lies 32 meV per atom above another structure of this formula, one built by analogy with a form of Cs₃NbO₄, in space group Pnma. That structure has a formation energy of −1.795 eV per atom and 22.8 Å³ per atom, and is listed with 32 atoms in its primitive cell. On its own mesh of k-points, that structure's gap is 2.4 eV in r²SCAN+U (a full calculation may find another magnetic order, and a gap that differs by about 1 eV).", "The relaxed crystal is itself among the listed phases, one from OQMD.", "The magnetic order is undecided, since the lowest states are too close to rank with confidence.", "The gap depends on the order: in r²SCAN+U and on the same k-points, another state, with opposed spins and no net moment, has a gap that is 0.09 eV wider.", "Occupations of the d shells' natural orbitals, out of 1 for each spin, with U = 1.7 eV on Mn: Mn, majority 0.99 × 2, 0.49 × 2, 0.48 and minority 0.39 × 2, 0.38, 0.26 × 2.", "The electrons with a U may settle in several states, and this is the lowest that a search found in this cell.", "The band gap is indirect, from the zone-boundary point k = (0.5, 0.5, 0) to a point near k = (0, 0.75, 0). Both edges of the gap belong to the majority spin. The least direct gap within one spin lies at a point near k = (0, 0.75, 0). Here k is in the reciprocal axes of the conventional cell."]}, "run_times": {"relaxation_and_ground_state": ["r²SCAN+U single point, 10 runs (spin-polarised): from 4 s (8 atoms, 3×3×3 k-mesh, light settings) to 60 s (16 atoms, 24 k-points, light settings) on 4 vCPUs, summing to 4.2 min.", "r²SCAN+U search for the lowest filling of the orbitals, 2 runs (8 atoms, 16 k-points, spin-polarised, light settings): 9 to 14 s each on 4 vCPUs (Intel Xeon).", "r²SCAN+U relaxation (8 atoms, 48 k-points, spin-polarised, 6 steps): 24 s on 4 vCPUs (Intel Xeon 6975P-C).", "r²SCAN+U single point, 3 runs (light settings): from 5 s (8 atoms, 48 k-points) to 16 s (16 atoms, 32 k-points, spin-polarised) on 4 vCPUs (AMD EPYC), summing to 33 s.", "r²SCAN+U single point with band energies, 2 runs (8 atoms, 192 k-points, spin-polarised): 17 s (bands at 25 k-points) and 60 s (bands at 71 k-points) on 4 vCPUs.", "Together these used 27 vCPU-minutes."]}}